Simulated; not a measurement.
{"formula": "TaAu5", "space_group": "P4/mmm", "property": "Mössbauer parameters", "of": {"nucleus": "197Au"}, "method": {"name": "r²SCAN", "program": "dft", "known_error": "Those of linear gold(I) were 11 to 38% too small, and those of square-planar gold(III) up to 1.9 mm/s off, most of all where the measured one is near zero."}, "notes": ["Spin–orbit coupling is left out, which can move the gradients at and beside Ta and Au. In our tests it moved some heavy elements' by next to nothing, and Bi's in Bi₂Se₃ by over half.", "The line was fitted to shifts from −1.47 to +2.45 mm/s, so one outside that range may be further off."], "caution": "Some of these results are doubtful; see the notes after them.", "structure": {"cell": {"a": 2.935, "c": 12.18}, "sites": [["Ta", "1a", 0, 0, 0], ["Au", "1d", 0.5, 0.5, 0.5], ["Au", "2g", 0, 0, 0.3322], ["Au", "2h", 0.5, 0.5, 0.1604]], "relaxed_in": "r²SCAN", "starting_structure": "a calculated one from the Alexandria database"}, "values": {"sites": {"Au1": {"isomer_shift_mm_per_s": null, "quadrupole_splitting_mm_per_s": null}, "Au2": {"isomer_shift_mm_per_s": null, "quadrupole_splitting_mm_per_s": 0.23, "Vzz_1e21_V_per_m2": 2.18, "asymmetry": 0, "Vzz_axis": "along c"}, "Au3": {"isomer_shift_mm_per_s": null, "quadrupole_splitting_mm_per_s": -0.89, "Vzz_1e21_V_per_m2": -8.39, "asymmetry": 0, "Vzz_axis": "along c"}}}, "ground_state": {"method": "r²SCAN", "program": "dft", "energy_above_hull_meV_per_atom": 4, "magnetic_order": "none"}, "notes_on_the_results": {"notes": ["The parameters are for atoms at rest. Velocities are for the γ ray of 77.3 keV. The splitting has the sign of eQVzz, for the ground level's tabulated quadrupole moment Q of +547 mb (Stone, IAEA, INDC(NDS)-0833, 2021). A site's number counts its element's sites in the structure's order.", "At Au1 the isomer shift comes out as −0.90 mm/s.", "At Au1 the calculation gives a quadrupole splitting of +0.01 mm/s, from Vzz = +0.113 along c and η = 0 (a coarser mesh of k-points changes it by 0.02 mm/s), with Vzz in 10²¹ V/m². The mesh changes the quadrupole splitting by more than its size, so it isn't given as a value.", "At Au2 the isomer shift comes out as −0.37 mm/s.", "At Au3 the isomer shift comes out as +2.64 mm/s.", "By Löwdin's projections in the DFT code, Au1's d orbitals hold 9.78 electrons, and dxy + dx²−y² − (dxz + dyz)/2 − dz² is 0.00, with z along the axis of Vzz; Au2's d orbitals hold 9.78 electrons, and dxy + dx²−y² − (dxz + dyz)/2 − dz² is +0.01, with z along the axis of Vzz; Au3's d orbitals hold 9.60 electrons, and dxy + dx²−y² − (dxz + dyz)/2 − dz² is +0.04, with z along the axis of Vzz. These counts move charge from anions to cations, so they compare only between sites with like neighbours, and to about 0.03 electron. A positive imbalance makes Vzz more positive, but uneven p orbitals, which aren't counted, often outweigh it.", "The isomer shift is against a source in Pt, from the density at the nucleus by a straight line that is fitted to the measured shifts of 12 sites. It misses those by nearly a fifth of their range, so the shift isn't given as a value."]}, "run_times": {"this_property": ["r²SCAN single point with electric field gradients (6 atoms, 3,920 k-points): 97 s on 4 vCPUs (Intel Xeon).", "r²SCAN single point with electric field gradients on a coarser k-mesh as a check (6 atoms, 1,800 k-points): 38 s on 4 vCPUs (Intel Xeon).", "r²SCAN single point (6 atoms, 864 k-points): 17 s on 4 vCPUs (AMD EPYC).", "Together these used 10 vCPU-minutes."]}}